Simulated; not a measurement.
{"formula": "BiRhO3", "space_group": "Pnma", "property": "refractive index and optical absorption", "method": {"name": "r²SCAN by independent particles, moved to HSE06's gap, without excitons, local fields, phonons or spin–orbit coupling", "program": "dft", "known_error": "In our test on pyrite, in which so large a shift was set by d levels, this method put the edge of absorption over 1 eV too high."}, "notes": ["The onsets share the error of HSE06's gap. In our tests on 13 compounds of Ru, Rh or Os without moments, to which it gave under 2.3 eV, HSE06's gap was always wider than the measured one, by 0.35 eV on average.", "Coordinates of k are in the reciprocal axes of the conventional cell.", "The remaining notes are on the crystal's structure and ground state.", "A real form can lie above another if it is made at high pressure or temperature. DFT can also misrank two forms, as r²SCAN puts rutile above anatase, and hcp Co above bcc.", "The ground state's two gaps alone don't show whether spin–orbit coupling has inverted the bands."], "caution": "Some of these results are doubtful; see the notes after them.", "values": {"refractive_index_at_long_wavelengths": 3.05, "electronic_permittivity": 9.32, "refractive_index_at_589_nm": 3.88, "refractive_index_at_589_nm_by_polarisation": {"along a": 4.23, "along b": 3.64, "along c": 3.74}, "birefringence_at_long_wavelengths": 0.184, "birefringence_at_589_nm": 0.593, "abbe_number": null, "onset_of_direct_absorption_at_1_per_μm_eV": 1.98, "onset_above_band_gap_eV": 0.27, "onset_of_direct_absorption_at_10_per_μm_eV": 2.21, "direct_absorption_at_589_nm_per_μm": 5.5, "efficiency_of_an_ideal_solar_cell_0.5_μm_thick_by_direct_absorption_percent": 19.1}, "structure": {"cell": {"a": 5.853, "b": 7.757, "c": 5.361}, "sites": [["Bi", "4c", 0.063, 0.25, 0.4846], ["Rh", "4a", 0, 0, 0], ["O", "4c", 0.4589, 0.25, 0.6179], ["O", "8d", 0.1865, 0.5428, 0.6723]], "relaxed_in": "r²SCAN", "starting_structure": "a calculated one from the Materials Project"}, "ground_state": {"method": "r²SCAN", "program": "dft", "energy_above_hull_meV_per_atom": 25, "magnetic_order": "none"}, "notes_on_the_results": {"notes": ["The shift to HSE06's gap, of 1.09 eV, is probably set by d or f levels. It would then be false for the other transitions, and this spectrum far from the real one.", "Every transition is moved up by 1.09 eV, which makes the least direct gap 1.98 eV, as in HSE06. The band gap in HSE06 is 1.71 eV, and without phonons nothing is absorbed between the two.", "The transition across r²SCAN's least direct gap, at a point near k = (0.19, 0, 0.17), is weak: its Kane energy 2|p|²/m is 0.08 eV, as a mean over polarisations (0.00 along a, 0.23 along b and 0.00 along c). The first transition at that point whose mean Kane energy is 1 eV or more lies 3.03 eV higher.", "The polarisations' onsets lie close together: their spread, from where one reaches 1 per μm to where all do, is 0.07 eV.", "Up to 9 eV, the mean ε₂, smoothed, has peaks of 11 at 3.0 eV and 9.1 at 6.0 eV.", "Light of 589 nm lies above the direct gap, so the index there is the real part of a complex one, which we haven't tested and which can change fast with the wavelength. The mean index doesn't rise from 656 nm to 486, where it is 3.57 and 3.49, so it has no Abbe number.", "Sunlight (AM1.5G) offers 22.1 mA/cm² above the band gap of 1.71 eV, of which a film 500 nm thick on a mirror, with no reflection at its front, absorbs 14.8 by direct transitions. With only the radiative loss of a perfect absorber with that gap, a film's efficiency would be 19.1%. That is as uncertain as the absorption near the edge.", "The shift exceeds the gap that it corrects, so the strength of the absorption near the edge is uncertain. If p, d or f levels of Bi form a band edge, spin–orbit coupling mixes them, which can brighten a weak or forbidden transition, though not one that parity forbids.", "Spin–orbit coupling, which is left out, narrows the band gap by 0.05 eV, but hardly changes the least direct one.", "The remaining notes are on the crystal's structure and ground state.", "Another structure of this formula, one built by analogy with a form of CaRhO₃, in space group Cmcm, lies 25 meV per atom below the crystal.", "In our tests on compounds of Rh, Ir, Pd, Pt or Au with oxygen or a halogen, so narrow a gap in r²SCAN was typically 45 to 65% narrower than HSE06's, which may itself be too wide."]}, "run_times": {"this_property": ["HSE06 single point with band energies (20 atoms, 64 k-points, bands at 4 k-points): 2.6 min on 16 vCPUs (AMD EPYC).", "r²SCAN single point with independent-particle optics, 2 runs (20 atoms, 144 k-points): 31 s (1 k-point for the optics, 46 empty bands) and 15 min (75 empty bands) on 4 vCPUs (AMD EPYC).", "Together these used 1.7 vCPU-hours."]}}